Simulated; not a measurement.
{"formula": "GaGeS", "space_group": "R-3m", "property": "lattice thermal conductivity", "of": {"temperature_K": 600}, "method": {"name": "the phonons' Boltzmann equation with three-phonon, four-phonon and isotope scattering, and wave-like tunnelling between branches, on forces from r²SCAN+rVV10", "program": "The DFT code, phono3py 4.13 and FourPhonon 1.3, with our own scripts for the force constants", "known_error": "In our test of r²SCAN+rVV10 near 300 K on 14 crystals of layers or chains, and none of molecules, it was typically a factor of 1.4 from the measured value, and mostly too high."}, "notes": ["The crystal is taken as perfectly ordered, and any mixing of its elements on one kind of site, as in a solid solution, would usually lower the conductivity, and greatly if their masses differ widely.", "The conductivity is a mean over directions, for the perfect lattice as it is at 0 K, whether or not that survives to this temperature.", "The force constants were fitted to the forces in 124 randomly displaced supercells, with Born charges found by perturbation theory with r²SCAN.", "Across weak bonds the value is the least sure: in three layered crystals, other random supercells moved it by 11 to 24%, and the ratio of the best direction to the worst by up to 37%.", "The strongest bonds set the cubic forces' share, which says little of a loosely held atom.", "The carriers' medians are weighted by the heat that each mode carries, and that of the free path needn't be the product of the other two. These medians follow whichever modes still carry the heat, so more scattering can raise them.", "The carriers' speed along a direction is only its part that way, and the figures that name no direction are of the mean.", "Branches are counted from the lowest at each wavevector.", "The phonons' mesh has 2,025 wavevectors, and a listed mode's share of the heat is that of all its equivalent wavevectors together. The modes nearest Γ also stand for the longer waves that the mesh misses, so their shares, and those of the lowest frequencies, depend on the mesh. The four-phonon rates are sampled at random, so the lifetime and share of a mode that is scattered mostly that way can be far off.", "Tunnelling between branches is in the conductivity, and is left out of the shares of the heat and of the medians.", "The grains' walls are taken to scatter every phonon. The values by axis within one grain include tunnelling.", "Wavevectors q are in the reciprocal axes of the conventional cell."], "caution": "Some of these results are doubtful; see the notes after them.", "values": {"conductivity_W_per_m_K": 7.0, "conductivity_by_axis_W_per_m_K": {"a": 9.8, "b": 9.8, "c": 1.4}, "isotopically_pure_conductivity_W_per_m_K": 7.1, "conductivity_in_100_nm_grains_W_per_m_K": 4.8, "conductivity_by_axis_within_one_100_nm_grain_W_per_m_K": {"a": 6.9, "b": 6.9, "c": 0.61}, "frequency_below_which_heat_is_carried_in_100_nm_grains_cm-1": {"50%": 76, "90%": 133}, "percent_of_heat_by_the_lowest_three_branches_in_100_nm_grains": 52, "lattice_thermal_diffusivity_mm2_per_s": 3.8, "isochoric_heat_capacity_MJ_per_m3_K": 1.83, "heat_carriers": {"median_free_path_nm": 29, "median_speed_km_per_s": 2.3, "median_lifetime_ps": 13, "percent_of_heat_capacity_that_carries_half_the_heat": 2.8}, "heat_carriers_along_the_best_direction": {"median_speed_km_per_s": 2.0, "median_lifetime_ps": 12, "percent_of_heat_capacity_that_carries_half_the_heat": 2.1}, "heat_carriers_along_the_worst_direction": {"median_speed_km_per_s": 1.7, "median_lifetime_ps": 68, "percent_of_heat_capacity_that_carries_half_the_heat": 0.05}, "frequency_below_which_heat_is_carried_cm-1": {"50%": 67, "90%": 122}, "percent_of_heat_by_frequency_cm-1": {"0 to 20": 5, "20 to 40": 26, "40 to 60": 11, "60 to 80": 21, "80 to 100": 15, "100 to 120": 11, "120 to 140": 4, "140 to 160": 2, "over 160": 5}, "percent_of_heat_by_branch": {"1": 21, "2": 21, "3": 20, "4": 8, "5": 9, "6": 8, "7 to 18": 15}, "modes_that_carry_the_most_heat": [{"branch": 3, "at": "q = (1/15, 0, 0)", "equivalent_wavevectors": 6, "frequency_cm-1": 35, "speed_km_per_s": 4.9, "lifetime_ps": 36, "percent_of_heat": 2.7}, {"branch": 3, "at": "q = (1/15, 0, 1/3)", "equivalent_wavevectors": 6, "frequency_cm-1": 36, "speed_km_per_s": 4.8, "lifetime_ps": 34, "percent_of_heat": 2.0}, {"branch": 3, "at": "q = (0, 1/15, 1/3)", "equivalent_wavevectors": 6, "frequency_cm-1": 36, "speed_km_per_s": 4.8, "lifetime_ps": 28, "percent_of_heat": 1.6}, {"branch": 2, "at": "q = (1/15, 0, 0)", "equivalent_wavevectors": 6, "frequency_cm-1": 20, "speed_km_per_s": 2.9, "lifetime_ps": 61, "percent_of_heat": 1.5}, {"branch": 3, "at": "q = (0, 0, 1/3)", "equivalent_wavevectors": 2, "frequency_cm-1": 11, "speed_km_per_s": 3.1, "lifetime_ps": 320, "percent_of_heat": 1.4}, {"branch": 2, "at": "q = (0, 1/15, 1/3)", "equivalent_wavevectors": 6, "frequency_cm-1": 21, "speed_km_per_s": 2.8, "lifetime_ps": 67, "percent_of_heat": 1.3}, {"branch": 2, "at": "q = (1/15, 0, 1/3)", "equivalent_wavevectors": 6, "frequency_cm-1": 22, "speed_km_per_s": 2.8, "lifetime_ps": 62, "percent_of_heat": 1.2}, {"branch": 1, "at": "q = (1/15, 0, 0)", "equivalent_wavevectors": 6, "frequency_cm-1": 13, "speed_km_per_s": 2.4, "lifetime_ps": 65, "percent_of_heat": 1.1}], "heat_capacity_weighted_anharmonic_linewidth_percent_of_frequency": 1.6, "cubic_forces_at_classical_thermal_displacements_percent_of_harmonic": 23, "four_phonon_percent_of_heat_carrying_phonons_scattering": 17, "tunnelling_percent_of_conductivity": 2}, "structure": {"cell": {"a": 3.765, "c": 32.453}, "sites": [["Ga", "6c", 0, 0, 0.2447], ["Ge", "6c", 0, 0, 0.3192], ["S", "6c", 0, 0, 0.1185]], "relaxed_in": "r²SCAN+rVV10", "starting_structure": "a calculated one from the Alexandria database"}, "ground_state": {"method": "r²SCAN+rVV10", "program": "dft", "energy_above_hull_meV_per_atom": 50, "magnetic_order": "none"}, "notes_on_the_results": {"notes": ["The conductivity would be 26% higher without four-phonon scattering, and 5% lower in the relaxation-time approximation.", "Our own correction for the longest sound waves, which phono3py's mesh samples poorly, gives 6% of the conductivity.", "By the fitted force constants, the lowest optical mode at Γ is 59 cm⁻¹, moving the atoms mostly perpendicular to c, with 72% of its kinetic energy on Ga and 28% on S; and the lowest mode of the waves that double the cell, at q = (0, 0, 3/2), is 19 cm⁻¹, moving the atoms mostly perpendicular to c, with 48% of its kinetic energy on Ge, 36% on Ga and 16% on S. Under 40 cm⁻¹ the fit can be off by tens of cm⁻¹, and can hide a weak instability. A mode can be low because its atoms are heavy, so these shares needn't show which atom is held most loosely.", "A separate calculation of its harmonic spectrum, by frozen waves, found no imaginary mode at its own wavevectors.", "The remaining notes are on the crystal's structure and ground state.", "In r²SCAN+rVV10, a gap as narrow as this crystal's is often half the real one, or less."]}, "run_times": {"this_property": ["Drawing of randomly displaced supercells: 1 s on 4 vCPUs (AMD EPYC).", "r²SCAN+rVV10 single point, 98 runs: from 5 s (24 atoms, 20 k-points) to 15 s (30 atoms, 20 k-points) on 16 vCPUs (AMD EPYC), summing to 14 min.", "r²SCAN+rVV10 single point, 30 runs (18 atoms): from 9 s to 17 s (both of those: 20 k-points) on 4 vCPUs (AMD EPYC), summing to 6.5 min.", "r²SCAN DFPT permittivity and Born charges with their ground state (6 atoms, 432 k-points, further k-points of its own for the field's response): 31 s on 16 vCPUs (AMD EPYC).", "phono3py and FourPhonon, phonon Boltzmann transport with three-phonon scattering and randomly sampled four-phonon processes, after a fit of force constants to given forces (6 atoms, 2,025 three-phonon q-points): 2.9 min on 16 vCPUs (AMD EPYC).", "Together these used 5.1 vCPU-hours."]}}